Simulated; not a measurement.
{"material": "amorphous SiO₂/largely crystalline HfO₂ with an oxide layer of 50% Gd and 50% La, at 10.9×10¹⁴ cations/cm²", "family": "thinner and thicker dipole layers between amorphous silica and largely crystalline hafnia", "design": {"dopant": "Gd", "codopant": "La", "share": 50, "cations": 12}, "added_cations_1e14_per_cm2": {"Gd": 5.44, "La": 5.44}, "method": "Learned potentials made this structure. NEP89 quenched the two films, and PET-MAD relaxed them, and then, with every mass set to 25 u, melted the middle of the stack at 5000 K, held it at 3200 K for 4.5 ps, cooled it to 1400 K in 9 ps and then to 100 K, and relaxed it. r²SCAN in VASP at 420 eV (PAW, Γ point, dipole correction) then relaxed it for up to 12 steps, towards 0.12 eV/Å. Atoms tagged 0 stayed where the potentials put them, and those tagged 2 moved as one body. A threshold shift is the vacuum step of a blank, which is the same stack with a layer of HfO₂, less this stack's. The learned potential is poor for open 4f shells, so it melted Y in place of Gd, and only the DFT relaxation tells the two apart. There Gd is trivalent, with its 4f electrons held in the core, so their levels are left out of the gap. Our DFT code has no PAW file of Eu, Gd or Yb with 4f in the core, so VASP calculated these cells. The undoped ones are our DFT code's. The blank's layer has as many cations as this one. What HSE06 adds to the blank is taken from a blank with eight. No cell was tested for whether bonds still join the silica to the hafnia.", "check_against_measurements": "At this dose the method failed its check. With La, Al and Y, mean shifts from the blank were 0.37 V off, where predicting no shift gives 0.29, though the three came out in the measured order. From the stack with no layer, which wasn't the check's zero, they were 0.20 V off. The measured values were interpolated or scaled from other doses, and the other elements and quantities are unchecked at this one. Measured with Gd alone, in other stacks: about −0.35 V from a cap of unknown dose, though +0.11 V without the gate's silicon overlayer (Caraveo-Frescas et al., Applied Physics Letters, 2012). Measured with La alone, in other stacks: −55 mV for each 10¹⁴/cm² (Suarez-Segovia et al., IEEE Electron Device Letters), and −0.35 V from a cap of unknown dose (Sato et al., VLSI Symposium 2008).", "limits": "There is no silicon channel, gate metal or fixed charge, and the layer was put at the interface by hand. The potentials have no explicit long-range electrostatics. PET-MAD's energies favour large dipoles more than r²SCAN's do, so it probably exaggerates differences between layers. The slab's free faces can set its gap. The melt's height is fixed by an assumed volume for each oxide, which the added thickness mostly repeats.", "note": "This is one small glass. Its step scatters from glass to glass by 0.6 to 1.2 V, depending on the layer, so only the mean of many is a prediction. A state's shares are of its weight inside VASP's PAW spheres, and another division would give other shares.", "zero_of_the_shifts": "The blank only adds HfO₂ to HfO₂, which should shift nothing, yet its vacuum step lies 0.41 ± 0.05 V from that of the stack with no layer, for an unknown cause. So the zero of these shifts is unsure by about that much, and those from the blank were mostly more negative than the measured ones.", "threshold_shift_of_all_cells_V": {"mean": -0.717, "standard_error": 0.077, "cells": 127, "mean_from_the_stack_with_no_layer": -0.307}, "r2SCAN": {"vacuum_step_hafnia_less_silica_eV": -1.469, "slab_gap_eV": 4.317, "highest_filled_state_shares": {"O": 0.94, "Si": 0.01, "Hf": 0.02, "La": 0.0, "Gd": 0.03}, "lowest_empty_state_shares": {"O": 0.14, "Si": 0.0, "Hf": 0.72, "La": 0.14, "Gd": 0.0}, "threshold_shift_V": -0.387, "largest_force_left_eV_per_angstrom": 1.126, "dopants": {"Gd": {"effective_coordination_number": 5.02, "oxygen_bond_angstrom": 2.294, "share_of_its_oxygens_on_Si": 0.66, "share_of_its_oxygens_on_Hf": 0.41}, "La": {"effective_coordination_number": 5.37, "oxygen_bond_angstrom": 2.452, "share_of_its_oxygens_on_Si": 0.26, "share_of_its_oxygens_on_Hf": 0.74}}, "Si_O_Si_bridges": 38, "oxygens_on_one_Si": 20, "O_O_bonds": 0}, "structure_from_the_learned_potentials": {"cell_angstrom": [10.5, 10.5, 31.0], "elements": "O O Si O O Si O Si Si O O O Si O O O O O O O O O O Si O O O O O Si Si O Si Si O O O O Si O O O O Si Si O Si Si Si O O Si Si O Si O O O Si O O O Si O Si O O Si O O O Si O O Hf O O O Hf O Hf O O O O O O Hf O O Hf O O O O O Hf O Hf O Hf O Hf O Hf Hf O Hf Hf Hf O Hf O O Hf O O Hf O Hf O Hf O O O O O O O O Hf Hf O Hf O O O O Hf O Hf O O O La O Gd O O O O O La La O O O O O O Gd Gd O La O La La O Gd Gd O O O Gd", "tags": "101110010000011110111100011001100101111000100010100000101101001000011010121221211211122112111121122211222212222121212122112212211112111222211212111111111111111111111111111111", "positions_angstrom": [[8.938, 0.053, 16.668], [4.267, 9.809, 8.87], [5.969, 8.946, 14.039], [6.526, 5.629, 15.4], [3.085, 10.131, 13.068], [1.011, 0.326, 6.823], [6.202, 9.382, 6.949], [7.892, 10.404, 12.441], [4.406, 6.244, 7.291], [1.91, 1.123, 5.721], [3.037, 5.492, 7.682], [6.726, 3.792, 5.262], [10.164, 8.204, 6.71], [1.195, 6.69, 10.029], [1.473, 6.714, 14.949], [8.791, 3.107, 18.833], [3.631, 1.309, 15.115], [7.624, 4.59, 7.68], [3.265, 1.342, 10.153], [8.863, 0.207, 13.654], [4.956, 8.061, 13.088], [1.429, 1.579, 13.526], [8.337, 10.475, 7.94], [10.288, 6.881, 9.251], [7.386, 8.302, 8.988], [1.88, 3.912, 9.398], [1.861, 7.618, 12.329], [5.408, 3.419, 7.543], [9.9, 5.67, 8.245], [7.761, 7.904, 10.501], [2.642, 6.088, 15.833], [10.489, 1.35, 7.528], [3.357, 1.663, 6.248], [2.211, 6.363, 11.268], [8.288, 2.269, 6.608], [1.863, 5.011, 12.02], [5.532, 9.491, 15.496], [3.813, 6.699, 11.015], [1.915, 9.28, 12.26], [9.252, 4.658, 5.758], [2.946, 2.609, 7.529], [0.332, 9.541, 6.097], [8.203, 9.071, 11.53], [2.288, 4.052, 7.857], [7.985, 3.82, 6.29], [8.599, 2.178, 9.244], [9.135, 2.08, 10.777], [4.647, 9.438, 7.329], [2.827, 10.447, 9.438], [0.233, 6.815, 6.075], [1.908, 10.267, 8.047], [6.268, 4.406, 8.533], [8.918, 1.454, 7.846], [4.84, 5.424, 5.925], [7.713, 6.483, 14.731], [10.433, 8.205, 8.324], [6.532, 7.023, 11.143], [6.281, 3.806, 10.035], [7.622, 9.087, 7.603], [9.084, 6.936, 10.394], [4.16, 0.255, 6.476], [5.475, 5.844, 8.5], [3.011, 1.206, 13.64], [4.175, 7.852, 7.082], [10.364, 5.351, 6.713], [8.543, 8.26, 6.55], [1.026, 4.237, 6.856], [5.09, 6.831, 12.022], [5.378, 5.455, 12.773], [4.233, 2.712, 5.332], [0.07, 1.423, 10.912], [5.255, 3.833, 5.947], [3.88, 7.138, 15.985], [6.69, 0.765, 25.678], [6.798, 2.693, 21.664], [6.693, 4.264, 25.688], [1.439, 0.763, 25.679], [3.056, 2.377, 20.0], [2.734, 9.505, 25.31], [5.382, 6.431, 19.809], [9.556, 6.038, 21.397], [9.46, 2.512, 23.919], [0.341, 0.432, 21.915], [10.023, 6.26, 19.507], [3.428, 7.96, 18.505], [9.131, 7.764, 25.731], [6.738, 6.011, 23.726], [6.797, 3.488, 18.317], [3.3, 9.942, 20.948], [6.735, 9.514, 23.721], [6.381, 6.026, 21.504], [5.296, 4.314, 22.076], [5.302, 7.676, 22.102], [0.262, 1.314, 18.422], [6.739, 2.521, 23.724], [7.504, 5.355, 18.053], [0.064, 0.588, 14.638], [1.487, 6.009, 23.726], [2.737, 2.508, 25.312], [6.691, 7.766, 25.68], [1.429, 9.284, 21.539], [7.146, 7.948, 17.582], [7.986, 9.511, 25.305], [4.207, 9.507, 23.919], [0.073, 0.762, 24.205], [7.987, 2.51, 25.309], [8.321, 1.51, 21.376], [7.987, 6.011, 25.311], [2.735, 6.006, 25.314], [0.072, 7.761, 24.205], [3.88, 7.758, 25.736], [9.231, 1.977, 17.191], [3.885, 4.257, 25.738], [9.138, 3.53, 11.444], [5.321, 7.759, 24.209], [0.079, 7.731, 22.083], [4.209, 6.009, 23.926], [10.376, 9.806, 18.04], [1.438, 7.758, 25.682], [0.076, 4.262, 24.209], [4.53, 0.469, 18.103], [4.348, 8.21, 20.315], [9.131, 0.759, 25.73], [9.458, 9.513, 23.913], [5.839, 9.595, 19.869], [3.879, 0.753, 25.732], [1.489, 2.518, 23.725], [5.557, 1.033, 21.96], [0.234, 4.434, 21.997], [7.908, 4.57, 21.355], [8.785, 6.852, 17.751], [5.326, 4.261, 24.213], [2.032, 5.809, 17.347], [4.429, 0.961, 20.092], [5.978, 2.467, 19.823], [4.212, 2.511, 23.925], [1.485, 9.51, 23.722], [9.135, 4.26, 25.732], [5.321, 0.759, 24.206], [7.955, 7.266, 21.329], [1.584, 6.978, 18.968], [1.442, 4.261, 25.687], [0.986, 9.067, 19.611], [9.459, 6.012, 23.922], [7.705, 9.686, 21.349], [6.394, 3.032, 12.751], [10.492, 7.22, 13.706], [10.181, 2.346, 15.562], [8.648, 9.806, 19.132], [2.095, 9.583, 10.664], [0.107, 7.82, 17.608], [7.814, 1.133, 11.361], [2.808, 3.562, 17.945], [3.383, 9.675, 16.439], [7.284, 8.011, 14.281], [8.516, 5.945, 13.407], [2.075, 5.046, 19.674], [3.75, 2.282, 12.638], [1.035, 10.143, 16.163], [0.586, 9.426, 13.217], [5.459, 6.428, 17.429], [6.813, 10.12, 17.671], [4.988, 4.23, 17.67], [10.319, 2.327, 20.618], [6.363, 10.209, 13.016], [5.045, 3.765, 14.452], [2.698, 4.95, 21.741], [3.149, 4.588, 15.461], [5.448, 1.993, 11.189], [7.434, 4.719, 11.853], [7.146, 2.057, 17.014], [8.999, 6.693, 15.744], [2.544, 7.324, 20.976], [1.707, 2.878, 11.2]]}, "structure_after_r2SCAN": {"cell_angstrom": [10.5, 10.5, 31.0], "elements": "O O Si O O Si O Si Si O O O Si O O O O O O O O O O Si O O O O O Si Si O Si Si O O O O Si O O O O Si Si O Si Si Si O O Si Si O Si O O O Si O O O Si O Si O O Si O O O Si O O Hf O O O Hf O Hf O O O O O O Hf O O Hf O O O O O Hf O Hf O Hf O Hf O Hf Hf O Hf Hf Hf O Hf O O Hf O O Hf O Hf O Hf O O O O O O O O Hf Hf O Hf O O O O Hf O Hf O O O La O Gd O O O O O La La O O O O O O Gd Gd O La O La La O Gd Gd O O O Gd", "tags": "101110010000011110111100011001100101111000100010100000101101001000011010121221211211122112111121122211222212222121212122112212211112111222211212111111111111111111111111111111", "positions_angstrom": [[8.474, 0.007, 16.551], [4.267, 9.809, 8.87], [5.733, 8.818, 13.77], [6.332, 5.46, 15.319], [2.994, 10.062, 13.136], [1.011, 0.326, 6.823], [6.202, 9.382, 6.949], [7.732, 10.268, 12.322], [4.406, 6.244, 7.291], [1.91, 1.123, 5.721], [3.037, 5.492, 7.682], [6.726, 3.792, 5.262], [10.164, 8.204, 6.71], [1.22, 6.752, 9.96], [1.099, 6.381, 14.698], [8.616, 3.076, 18.357], [3.326, 1.383, 15.096], [7.624, 4.59, 7.68], [3.201, 1.353, 10.112], [8.642, 0.088, 13.571], [4.806, 7.931, 12.746], [1.35, 1.516, 13.226], [8.337, 10.475, 7.94], [10.288, 6.881, 9.251], [7.386, 8.302, 8.988], [1.881, 3.954, 9.411], [2.081, 7.569, 12.255], [5.408, 3.419, 7.543], [9.9, 5.67, 8.245], [7.716, 7.771, 10.462], [2.484, 5.974, 15.357], [10.489, 1.35, 7.528], [3.357, 1.663, 6.248], [2.206, 6.319, 11.174], [8.288, 2.269, 6.608], [1.478, 5.16, 11.978], [5.248, 9.495, 15.154], [3.798, 6.312, 10.872], [1.927, 9.206, 12.179], [9.252, 4.658, 5.758], [2.946, 2.609, 7.529], [0.332, 9.541, 6.097], [8.123, 8.904, 11.522], [2.288, 4.052, 7.857], [7.985, 3.82, 6.29], [8.599, 2.178, 9.244], [9.13, 1.884, 10.745], [4.647, 9.438, 7.329], [2.822, 10.446, 9.416], [0.233, 6.815, 6.075], [1.908, 10.267, 8.047], [6.268, 4.406, 8.533], [8.918, 1.454, 7.846], [4.84, 5.424, 5.925], [7.507, 6.411, 14.73], [10.433, 8.205, 8.324], [6.518, 6.817, 11.006], [6.295, 3.766, 10.008], [7.622, 9.087, 7.603], [9.111, 6.872, 10.415], [4.16, 0.255, 6.476], [5.475, 5.844, 8.5], [2.918, 1.198, 13.555], [4.175, 7.852, 7.082], [10.364, 5.351, 6.713], [8.543, 8.26, 6.55], [1.026, 4.237, 6.856], [5.074, 6.586, 11.872], [5.422, 5.273, 12.684], [4.233, 2.712, 5.332], [0.048, 1.174, 10.786], [5.255, 3.833, 5.947], [3.584, 7.175, 15.37], [6.581, 0.601, 25.118], [6.706, 2.495, 21.129], [6.584, 4.1, 25.128], [1.33, 0.599, 25.119], [2.834, 2.272, 19.592], [2.626, 9.341, 24.75], [4.752, 6.134, 19.514], [9.391, 5.858, 20.97], [9.351, 2.348, 23.359], [0.181, 0.316, 21.436], [9.912, 6.116, 19.124], [3.307, 7.929, 18.043], [9.023, 7.6, 25.171], [6.629, 5.847, 23.166], [6.654, 3.562, 17.942], [3.106, 9.838, 20.515], [6.626, 9.35, 23.161], [6.197, 5.812, 20.884], [5.181, 4.111, 21.542], [5.284, 7.565, 21.558], [-0.073, 1.134, 18.03], [6.63, 2.357, 23.164], [7.068, 5.492, 18.334], [-0.037, 0.47, 14.213], [1.378, 5.845, 23.166], [2.628, 2.344, 24.752], [6.582, 7.602, 25.12], [1.236, 9.159, 21.018], [6.513, 7.799, 17.204], [7.878, 9.347, 24.745], [4.098, 9.343, 23.359], [-0.036, 0.598, 23.645], [7.878, 2.346, 24.749], [8.137, 1.238, 20.682], [7.878, 5.847, 24.752], [2.627, 5.842, 24.754], [-0.037, 7.597, 23.646], [3.771, 7.594, 25.177], [8.95, 1.918, 16.732], [3.776, 4.093, 25.178], [9.304, 3.292, 11.525], [5.212, 7.595, 23.649], [-0.142, 7.61, 21.56], [4.1, 5.845, 23.366], [10.124, 9.618, 17.576], [1.33, 7.594, 25.122], [-0.033, 4.098, 23.649], [4.253, 0.388, 17.706], [4.107, 8.1, 19.902], [9.023, 0.595, 25.17], [9.35, 9.349, 23.353], [5.61, 9.494, 19.438], [3.771, 0.589, 25.172], [1.38, 2.354, 23.165], [5.417, 0.877, 21.458], [0.087, 4.265, 21.494], [7.764, 4.342, 20.944], [8.376, 7.019, 17.809], [5.217, 4.097, 23.653], [2.189, 5.729, 16.973], [4.235, 0.866, 19.664], [5.816, 2.335, 19.295], [4.103, 2.347, 23.365], [1.376, 9.345, 23.163], [9.026, 4.096, 25.172], [5.212, 0.595, 23.647], [7.767, 7.025, 20.595], [1.355, 6.826, 18.495], [1.334, 4.097, 25.127], [0.845, 9.06, 19.095], [9.351, 5.847, 23.362], [7.46, 9.426, 20.882], [6.425, 2.834, 12.673], [10.452, 6.801, 13.116], [10.023, 2.171, 15.159], [8.455, 8.876, 18.579], [2.175, 9.528, 10.612], [-0.018, 7.651, 17.239], [7.778, 0.972, 11.221], [2.616, 3.344, 17.43], [3.089, 9.509, 16.121], [6.999, 7.865, 14.118], [8.394, 5.811, 13.463], [1.771, 4.843, 19.162], [3.748, 2.204, 12.588], [0.711, 10.016, 15.79], [0.46, 9.29, 12.896], [4.94, 6.309, 17.108], [6.395, 9.896, 17.239], [4.78, 4.01, 17.227], [10.188, 2.222, 20.148], [6.167, 10.092, 12.757], [5.106, 3.527, 14.472], [2.629, 4.735, 21.111], [3.071, 4.507, 14.992], [5.367, 1.9, 11.07], [7.478, 4.52, 11.862], [6.999, 2.453, 16.326], [8.593, 6.654, 15.901], [2.3, 7.245, 20.467], [1.46, 2.872, 11.203]]}, "run_times": ["melt and quench of 2 cells with the learned potential PET-MAD, 64 runs (174 atoms): 2,532 to 4,941 s each on 4 vCPUs (AMD EPYC, Intel Xeon).", "r²SCAN relaxation in VASP, 127 runs (174 atoms): 2,236 to 8,205 s each on 16 vCPUs (AMD EPYC, Intel Xeon).", "HSE06 single point in VASP, 4 runs (174 atoms): 1,864 to 2,504 s each on 16 vCPUs (AMD EPYC, Intel Xeon)."]}